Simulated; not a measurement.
{"material": "amorphous SiO₂/largely crystalline HfO₂ with an oxide layer of 75% Al and 25% Ge", "family": "dipole layers between amorphous silica and largely crystalline hafnia", "design": {"dopant": "Ge", "codopant": "Al", "share": 75}, "added_cations_1e14_per_cm2": {"Al": 5.44, "Ge": 1.81}, "method": "Learned potentials made this structure. NEP89 quenched the two films, and PET-MAD relaxed them, and then, with every mass set to 25 u, melted the middle of the stack at 5000 K, held it at 3200 K for 4.5 ps, cooled it to 1400 K in 9 ps and then to 100 K, and relaxed it. r²SCAN at 500 eV (PAW, Γ point, dipole correction) then relaxed it for up to 12 steps, towards 0.12 eV/Å. Atoms tagged 0 stayed where the potentials put them, and those tagged 2 moved as one body. The undoped stacks' and crystalline oxides' values were calculated beforehand in the DFT code, with the same PAW files. A threshold shift is the vacuum step of a blank, which is the same stack with a layer of HfO₂, less this stack's.", "check_against_measurements": "This method missed its check: for six elements, differences between mean shifts were 0.32 V off, where 0.25 was allowed and predicting no change gives 0.44. That supports a large change's direction, and not its size. The other quantities are unchecked. Measured with Al alone, in other stacks: +40 mV for each 10¹⁴/cm² (Suarez-Segovia et al., IEEE Electron Device Letters), and +0.12 V for 0.56 nm of its oxide (Zheng et al., IEEE Transactions on Electron Devices, 2022). No measured shift was compared for Ge.", "limits": "There is no silicon channel, gate metal or fixed charge, and the layer was put at the interface by hand. The potentials have no explicit long-range electrostatics. PET-MAD's energies favour large dipoles more than r²SCAN's do, so it probably exaggerates differences between layers. The slab's free faces can set its gap. The melt's height is fixed by an assumed volume for each oxide, which the added thickness mostly repeats.", "note": "This is one small glass. Its step scatters from glass to glass by 0.6 to 1.2 V, depending on the layer, so only the mean of many is a prediction. A state's shares are as the DFT code divides it among the atoms, and another division would give other shares.", "zero_of_the_shifts": "The blank only adds HfO₂ to HfO₂, which should shift nothing, yet its vacuum step lies 0.26 ± 0.05 V from that of the stack with no layer, for an unknown cause. So the zero of these shifts is unsure by about that much, and those from the blank were mostly more negative than the measured ones.", "threshold_shift_of_all_cells_V": {"mean": 0.224, "standard_error": 0.083, "cells": 125, "mean_from_the_stack_with_no_layer": 0.476}, "r2SCAN": {"vacuum_step_hafnia_less_silica_eV": -1.394, "slab_gap_eV": 4.194, "highest_filled_state_shares": {"O": 0.95, "Si": 0.02, "Hf": 0.02, "Al": 0.01, "Ge": 0.0}, "lowest_empty_state_shares": {"O": 0.49, "Si": 0.02, "Hf": 0.4, "Al": 0.04, "Ge": 0.06}, "threshold_shift_V": -0.428, "largest_force_left_eV_per_angstrom": 0.076, "dopants": {"Al": {"effective_coordination_number": 4.22, "oxygen_bond_angstrom": 1.801, "share_of_its_oxygens_on_Si": 0.21, "share_of_its_oxygens_on_Hf": 0.68}, "Ge": {"effective_coordination_number": 3.94, "oxygen_bond_angstrom": 1.769, "share_of_its_oxygens_on_Si": 0.62, "share_of_its_oxygens_on_Hf": 0.12}}, "Si_O_Si_bridges": 42, "oxygens_on_one_Si": 12, "O_O_bonds": 0}, "structure_from_the_learned_potentials": {"cell_angstrom": [10.5, 10.5, 29.0], "elements": "O O Si O O O O O O Si Si Si Si O O Si O Si O O O Si Si O O Si O O Si O O O O Si O Si Si O O Si O O O O O O O O Si O O O Si O O O O Si Si Si Si O Si Si O O O O O Si O O Hf O O Hf O Hf Hf O O O Hf Hf O O Hf O Hf O Hf O O O Hf O Hf O O O O O Hf O O O O O O O O O O O O O O O O Hf O O Hf Hf O O O Hf O O Hf Hf O O O Hf O O Hf Hf O Hf Hf Hf Al Al Al O O O Al O O Ge O O Al O O Ge Al O O O O", "tags": "110010010100100011101110111010101001111001101001011001010110000100111010212121212121211122222212111112212222111211112111111211222211222212212122111111111111111111111", "positions_angstrom": [[2.539, 2.265, 15.976], [4.234, 8.505, 10.048], [0.344, 5.976, 6.397], [9.718, 9.804, 5.585], [4.57, 2.071, 10.279], [4.152, 6.838, 8.084], [7.251, 0.693, 5.47], [8.84, 4.63, 11.34], [0.529, 8.757, 7.704], [6.612, 10.218, 11.573], [0.458, 9.596, 9.076], [3.5, 6.407, 6.657], [5.407, 5.578, 11.84], [6.832, 5.11, 6.947], [0.654, 3.058, 8.129], [5.507, 4.121, 6.815], [6.761, 10.408, 9.968], [9.346, 8.819, 11.542], [7.866, 5.772, 9.27], [6.113, 8.684, 8.089], [1.866, 2.442, 10.415], [5.592, 3.242, 9.847], [8.198, 6.032, 10.843], [4.323, 5.068, 6.2], [1.965, 6.215, 13.133], [3.214, 7.216, 12.895], [1.399, 3.542, 13.589], [5.189, 3.599, 8.323], [0.586, 2.112, 9.442], [5.562, 2.706, 5.943], [5.448, 4.769, 13.247], [8.28, 10.356, 7.673], [6.343, 1.085, 12.534], [6.818, 10.139, 8.356], [4.544, 0.043, 5.553], [3.18, 1.67, 10.97], [1.681, 5.021, 14.187], [5.189, 9.555, 12.123], [9.682, 9.505, 10.096], [5.759, 1.071, 6.107], [3.595, 9.379, 7.704], [6.805, 6.362, 11.606], [7.14, 2.866, 10.268], [9.48, 6.137, 7.326], [3.464, 1.626, 12.614], [8.721, 3.647, 7.677], [3.735, 7.748, 5.695], [1.575, 8.723, 9.865], [0.486, 8.895, 6.07], [9.731, 2.333, 10.306], [9.205, 7.227, 11.2], [1.92, 6.02, 6.874], [4.563, 8.34, 8.508], [8.566, 2.431, 12.651], [1.916, 9.595, 5.625], [5.179, 4.535, 10.669], [0.292, 7.362, 5.5], [2.876, 9.07, 10.721], [6.163, 4.845, 14.674], [8.717, 0.44, 6.202], [3.476, 9.358, 6.075], [0.119, 4.393, 5.918], [10.071, 3.192, 6.912], [8.534, 3.056, 11.126], [9.642, 1.796, 6.2], [0.574, 0.648, 8.7], [2.646, 8.582, 12.231], [2.913, 0.157, 10.608], [4.138, 6.52, 11.777], [8.234, 5.179, 7.814], [7.884, 9.372, 12.038], [5.866, 0.78, 7.703], [6.602, 5.935, 22.004], [7.766, 4.516, 14.419], [4.853, 7.049, 21.713], [4.956, 4.749, 19.431], [6.601, 4.562, 23.476], [3.49, 3.99, 16.707], [1.355, 3.272, 23.104], [1.391, 0.376, 14.683], [3.104, 4.563, 23.475], [3.262, 8.592, 19.553], [8.354, 8.522, 23.1], [1.082, 1.862, 18.895], [1.356, 9.777, 21.517], [0.44, 5.476, 15.126], [6.634, 6.847, 17.174], [10.075, 5.095, 17.783], [3.102, 5.935, 22.001], [3.103, 9.812, 23.476], [10.103, 0.689, 22.0], [10.103, 4.565, 23.476], [3.103, 2.122, 23.53], [6.603, 7.372, 23.529], [1.454, 9.403, 19.471], [1.355, 4.526, 21.52], [3.318, 7.28, 18.001], [4.699, 5.783, 17.644], [1.166, 7.704, 18.363], [7.41, 4.956, 17.459], [4.127, 7.586, 14.134], [8.351, 4.527, 21.521], [8.354, 3.271, 23.103], [3.068, 4.865, 15.05], [10.103, 2.123, 23.528], [3.102, 7.371, 23.526], [4.853, 1.8, 21.713], [10.103, 7.374, 23.528], [6.136, 6.285, 15.37], [5.478, 8.154, 18.393], [7.722, 2.764, 18.638], [8.352, 9.776, 21.516], [10.344, 9.166, 12.735], [10.021, 5.941, 20.002], [3.507, 8.632, 16.484], [9.995, 2.278, 14.994], [8.353, 7.051, 21.712], [3.153, 5.774, 19.805], [6.698, 5.591, 19.818], [2.908, 0.188, 16.308], [8.111, 10.491, 17.455], [6.562, 0.426, 19.83], [8.388, 0.957, 19.123], [6.603, 0.686, 22.003], [2.34, 3.388, 18.499], [2.801, 0.598, 19.885], [10.102, 9.815, 23.469], [1.354, 8.522, 23.1], [4.853, 9.773, 21.519], [1.355, 1.803, 21.713], [8.655, 4.602, 19.176], [1.164, 5.019, 19.18], [4.854, 4.524, 21.518], [6.604, 2.122, 23.529], [6.604, 9.813, 23.475], [4.854, 8.519, 23.102], [1.541, 0.02, 17.775], [8.353, 1.802, 21.712], [3.103, 0.686, 22.004], [0.172, 6.744, 16.604], [1.353, 7.052, 21.711], [4.851, 9.941, 19.225], [10.102, 5.937, 22.004], [4.854, 3.27, 23.102], [1.275, 2.16, 14.621], [9.137, 1.164, 16.239], [6.693, 3.301, 17.122], [4.416, 10.411, 14.706], [6.444, 8.719, 15.897], [5.512, 3.764, 15.739], [0.186, 9.557, 14.388], [4.387, 0.437, 17.602], [8.598, 7.582, 16.906], [4.742, 0.499, 13.081], [10.379, 3.33, 19.627], [5.128, 3.275, 18.145], [4.826, 8.684, 15.216], [10.034, 1.678, 17.639], [10.274, 0.405, 19.87], [8.491, 2.953, 14.317], [8.096, 9.175, 16.242], [9.164, 10.163, 15.22], [7.692, 2.235, 15.84], [0.586, 8.283, 15.493], [2.121, 5.678, 17.346]]}, "structure_after_r2SCAN": {"cell_angstrom": [10.5, 10.5, 29.0], "elements": "O O Si O O O O O O Si Si Si Si O O Si O Si O O O Si Si O O Si O O Si O O O O Si O Si Si O O Si O O O O O O O O Si O O O Si O O O O Si Si Si Si O Si Si O O O O O Si O O Hf O O Hf O Hf Hf O O O Hf Hf O O Hf O Hf O Hf O O O Hf O Hf O O O O O Hf O O O O O O O O O O O O O O O O Hf O O Hf Hf O O O Hf O O Hf Hf O O O Hf O O Hf Hf O Hf Hf Hf Al Al Al O O O Al O O Ge O O Al O O Ge Al O O O O", "tags": "110010010100100011101110111010101001111001101001011001010110000100111010212121212121211122222212111112212222111211112111111211222211222212212122111111111111111111111", "positions_angstrom": [[2.569, 2.252, 15.924], [4.231, 8.5, 10.045], [0.344, 5.976, 6.397], [9.718, 9.804, 5.585], [4.586, 2.085, 10.29], [4.152, 6.838, 8.084], [7.251, 0.693, 5.47], [8.864, 4.606, 11.327], [0.529, 8.757, 7.704], [6.64, 10.194, 11.561], [0.458, 9.596, 9.076], [3.5, 6.407, 6.657], [5.459, 5.578, 11.824], [6.832, 5.11, 6.947], [0.654, 3.058, 8.129], [5.507, 4.121, 6.815], [6.78, 10.408, 9.963], [9.364, 8.799, 11.51], [7.879, 5.768, 9.272], [6.113, 8.684, 8.089], [1.875, 2.43, 10.407], [5.612, 3.242, 9.837], [8.236, 6.017, 10.84], [4.323, 5.068, 6.2], [2.006, 6.183, 13.069], [3.248, 7.199, 12.873], [1.433, 3.506, 13.499], [5.189, 3.599, 8.323], [0.597, 2.109, 9.434], [5.562, 2.706, 5.943], [5.498, 4.74, 13.211], [8.28, 10.356, 7.673], [6.38, 1.069, 12.514], [6.818, 10.139, 8.356], [4.544, 0.043, 5.553], [3.195, 1.678, 10.969], [1.721, 4.979, 14.107], [5.216, 9.541, 12.109], [9.665, 9.488, 10.062], [5.759, 1.071, 6.107], [3.595, 9.379, 7.704], [6.859, 6.361, 11.619], [7.157, 2.85, 10.243], [9.48, 6.137, 7.326], [3.491, 1.629, 12.612], [8.721, 3.647, 7.677], [3.735, 7.748, 5.695], [1.573, 8.742, 9.882], [0.486, 8.895, 6.07], [9.741, 2.314, 10.288], [9.258, 7.202, 11.186], [1.92, 6.02, 6.874], [4.563, 8.34, 8.508], [8.575, 2.399, 12.615], [1.916, 9.595, 5.625], [5.235, 4.557, 10.637], [0.292, 7.362, 5.5], [2.885, 9.075, 10.725], [6.23, 4.828, 14.627], [8.717, 0.44, 6.202], [3.476, 9.358, 6.075], [0.119, 4.393, 5.918], [10.071, 3.192, 6.912], [8.545, 3.038, 11.101], [9.642, 1.796, 6.2], [0.574, 0.648, 8.7], [2.673, 8.572, 12.231], [2.95, 0.159, 10.618], [4.197, 6.526, 11.763], [8.234, 5.179, 7.814], [7.901, 9.33, 12.019], [5.866, 0.78, 7.703], [6.665, 5.968, 21.915], [7.831, 4.5, 14.37], [4.916, 7.081, 21.624], [5.02, 4.753, 19.349], [6.664, 4.595, 23.387], [3.542, 3.99, 16.635], [1.417, 3.304, 23.015], [1.448, 0.358, 14.605], [3.167, 4.595, 23.386], [3.312, 8.631, 19.472], [8.416, 8.554, 23.011], [1.154, 1.871, 18.802], [1.418, 9.81, 21.428], [0.486, 5.435, 15.054], [6.698, 6.836, 17.118], [10.151, 5.098, 17.707], [3.165, 5.968, 21.913], [3.165, 9.845, 23.387], [10.166, 0.721, 21.911], [10.166, 4.598, 23.388], [3.166, 2.154, 23.442], [6.666, 7.404, 23.44], [1.495, 9.406, 19.389], [1.417, 4.559, 21.431], [3.382, 7.291, 17.947], [4.762, 5.787, 17.573], [1.234, 7.701, 18.285], [7.473, 4.939, 17.381], [4.144, 7.551, 14.128], [8.414, 4.559, 21.432], [8.416, 3.304, 23.015], [3.11, 4.802, 14.96], [10.166, 2.156, 23.439], [3.165, 7.404, 23.438], [4.916, 1.833, 21.625], [10.166, 7.407, 23.439], [6.203, 6.27, 15.318], [5.538, 8.177, 18.328], [7.792, 2.756, 18.571], [8.414, 9.809, 21.427], [10.382, 9.172, 12.674], [10.078, 5.954, 19.913], [3.565, 8.629, 16.427], [10.049, 2.252, 14.926], [8.415, 7.084, 21.624], [3.218, 5.801, 19.726], [6.756, 5.609, 19.73], [2.953, 0.166, 16.24], [8.181, 10.465, 17.393], [6.615, 0.453, 19.747], [8.451, 0.951, 19.052], [6.665, 0.718, 21.914], [2.41, 3.41, 18.424], [2.85, 0.63, 19.796], [10.165, 9.847, 23.381], [1.417, 8.554, 23.011], [4.915, 9.806, 21.43], [1.417, 1.836, 21.624], [8.728, 4.602, 19.089], [1.23, 5.029, 19.1], [4.917, 4.557, 21.429], [6.667, 2.154, 23.441], [6.666, 9.845, 23.386], [4.916, 8.552, 23.013], [1.583, 0.012, 17.699], [8.416, 1.835, 21.623], [3.165, 0.718, 21.915], [0.242, 6.732, 16.513], [1.415, 7.084, 21.622], [4.905, 9.964, 19.142], [10.165, 5.97, 21.915], [4.917, 3.303, 23.013], [1.329, 2.14, 14.553], [9.196, 1.141, 16.175], [6.754, 3.284, 17.068], [4.473, 10.399, 14.665], [6.507, 8.704, 15.832], [5.572, 3.748, 15.686], [0.243, 9.544, 14.322], [4.432, 0.447, 17.518], [8.671, 7.567, 16.834], [4.774, 0.497, 13.045], [10.45, 3.334, 19.546], [5.197, 3.267, 18.089], [4.883, 8.672, 15.161], [10.091, 1.678, 17.562], [10.343, 0.425, 19.792], [8.542, 2.933, 14.272], [8.158, 9.156, 16.179], [9.229, 10.139, 15.162], [7.747, 2.215, 15.788], [0.677, 8.267, 15.406], [2.192, 5.69, 17.254]]}, "run_times": ["melt and quench of 2 cells with the learned potential PET-MAD, 64 runs (165 atoms): 2,256 to 6,742 s each on 4 vCPUs (AMD EPYC, Intel Xeon).", "r²SCAN relaxation, 128 runs (165 atoms): 96 to 715 s each on 16 vCPUs (AMD EPYC, Intel Xeon).", "HSE06 single point, 4 runs (165 atoms): 383 to 537 s each on 16 vCPUs (AMD EPYC)."]}